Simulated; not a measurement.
{"material": "Hf₃Ge₂ on O-terminated diamond(110)", "family": "contacts to diamond", "design": {"semiconductor": "diamond", "face": "(110)", "contact": "Hf3Ge2", "termination": "O"}, "name": "Hf₃Ge₂ on O-terminated diamond(110)", "semiconductor": "diamond", "semiconductor_face": "(110)", "contact": "Hf3Ge2", "contact_structure": "U₃Si₂ type", "contact_space_group": "P4/mbm", "spin": "none, so any magnetic order is left out", "terminating_element": "O", "segregated_element": null, "method": "Periodic cells of alternating semiconductor and contact, each with two interfaces and its own orientation of the contact, which takes the strain. The learned potential PET-MAD chose each cell's endings and arrangement. Our DFT code then relaxed all but the semiconductor's middle in r²SCAN (PAW, 480 eV). A barrier joins r²SCAN's Fermi level to the bulk's HSE06 band edges through the electrostatic potential in that middle, with spin–orbit coupling in the valence edge. It and the interface energy are means of the cell's two interfaces. The interface energy is against the bulk semiconductor and the strained contact, whose strain energy is the learned potential's, at the chemical potentials given, which are in the middle of any range that is left free, and against the pure element for any added atoms. That with no reservoir has each cell at the potentials that favour it least, of those that the two crystals allow. A relaxation has settled once its forces are under 0.12 eV/Å and the next step promises under 0.03 eV, or once they are under 0.35 eV/Å and two steps have gained under 0.03 eV.", "check_against_measurements": {"summary": "This method failed its comparison with measurements on such contacts. Against published hole barriers of 38 contacts on bare or terminated diamond, it was 0.62 eV off (root mean square), and 0.31 eV too high on average. The difference between two contacts or terminations was 0.66 eV off, which ties with the 0.67 eV of predicting none. Compounds and interface energies are unchecked. That comparison came before terminated faces were made to keep their order, and a rerun of most of those cases was no better. The calculated gap is 5.30 eV, against a measured 5.47 (as quoted by Baumann and Nemanich, Journal of Applied Physics 83, 2072, 1998). So these values are this method's, and aren't known to be a real contact's.", "properties": {}}, "notes": ["with one cell, the barrier is that of the arrangement found, and another search could give a different one", "the interface energy includes the added atoms' binding, against their own gas or crystal, so it can be negative", "every interface is clean and at 0 K; the search lets the outer 3 to 4 Å of each crystal mix, which for a reactive metal can take up most or all of the contact, as that may be only 11 Å thick", "the search is short and can miss the lowest arrangement, and the barriers have no image lowering or band bending", "the k-mesh is shifted to leave out the zone's centre, so states at a band's very edge aren't sampled; a negative barrier means that the Fermi level lies in the band, and its size is rough", "VASP supplied the band edges' small steps from the k-mesh to the true extrema, and the spin–orbit shift", "each face has one terminating atom for each of its outer atoms, and the search favoured arrangements that keep that layer on it under the contact"], "caution": "Some of these results are doubtful; see the notes after them.", "electron_barrier_eV": 3.07, "hole_barrier_eV": 2.23, "hse06_band_gap_eV": 5.3, "interface_energy_J_per_m2": -4.65, "interface_energy_with_no_reservoir_J_per_m2": -4.27, "values_are": "means over the cells", "cells_without_a_result": 0, "barrier_standard_error_eV": 0.52, "barrier_standard_error_is": "from the 0.52 eV by which such a contact's cells usually scatter", "chemical_potentials_against_the_elements_eV": {"C": 0.0, "Hf": -0.63, "Ge": -0.95}, "cells": [{"contact_face": "(001)", "contact_strains_percent": [6.1, 0.1], "area_angstrom2": 53.8, "formula": "C180Ge16Hf28O24", "electron_barrier_eV": 3.07, "hole_barrier_eV": 2.23, "interface_energy_J_per_m2": -4.65, "k_mesh": [4, 4, 1], "largest_force_eV_per_angstrom": 0.153, "relaxation_settled": true, "thickest_mixed_layer_angstrom": 0.0, "contact_atoms": 44, "contact_atoms_over_3.6_angstrom_from_the_semiconductors": 36, "structure_from_the_learned_potential": {"lattice_angstrom": [[0.0, 7.121, 0.0], [-7.553, 0.0, 0.0], [-3.409, -0.061, 37.985]], "species": ["Hf", "Hf", "Ge", "Ge", "Ge", "Ge", "O", "Hf", "Hf", "Hf", "Hf", "O", "O", "O", "O", "O", "O", "O", "O", "O", "O", "O", "C", "C", "C", "C", "C", "C", "C", "C", "C", "C", "C", "C", "C", "C", "C", "C", "C", "C", "C", "C", "C", "C", "C", "C", "C", "C", "C", "C", "C", "C", "C", "C", "C", "C", "C", "C", "C", "C", "C", "C", "C", "C", "C", "C", "C", "C", "C", "C", "C", "C", "C", "C", "C", "C", "C", "C", "C", "C", "C", "C", "C", "C", "C", "C", "C", "C", "C", "C", "C", "C", "C", "C", "C", "C", "C", "C", "C", "C", "C", "C", "C", "C", "C", "C", "C", "C", "C", "C", "C", "C", "C", "C", "C", "C", "C", "C", "C", "C", "C", "C", "C", "C", "C", "C", "C", "C", "C", "C", "C", "C", "C", "C", "C", "C", "C", "C", "C", "C", "C", "C", "C", "C", "C", "C", "C", "C", "C", "C", "C", "C", "C", "C", "C", "C", "C", "C", "C", "C", "C", "C", "C", "C", "C", "C", "C", "C", "C", "C", "C", "C", "C", "C", "C", "C", "C", "C", "C", "C", "C", "C", "C", "C", "C", "C", "C", "C", "C", "C", "C", "C", "C", "C", "C", "C", "C", "C", "C", "C", "C", "C", "O", "O", "O", "O", "O", "O", "O", "O", "O", "O", "Hf", "Hf", "Hf", "Hf", "O", "O", "Ge", "Ge", "Hf", "Ge", "Hf", "Ge", "Hf", "Hf", "Hf", "Hf", "Ge", "Ge", "Ge", "Ge", "Hf", "Hf", "Hf", "Hf", "Hf", "Hf", "Ge", "Ge", "Ge", "Ge", "Hf", "Hf", "Hf", "Hf", "Hf", "Hf"], "cartesian_positions_angstrom": [[-4.777, 6.938, -13.118], [-0.972, 3.393, -13.003], [-5.691, 2.318, -12.962], [-3.698, 4.396, -12.899], [-7.508, 6.043, -12.834], [-2.092, 0.813, -12.77], [-0.061, 3.185, -11.208], [-3.629, 2.404, -11.03], [-6.028, 4.443, -11.08], [-7.469, 1.129, -10.703], [-2.369, 5.527, -10.745], [-5.052, 3.274, -9.729], [-2.355, 6.988, -9.558], [-4.94, 7.006, -9.52], [-2.763, 2.926, -9.408], [-0.026, 6.791, -9.455], [-4.153, 1.11, -9.471], [-1.138, 4.749, -9.524], [-3.697, 5.099, -9.379], [-6.309, 5.128, -9.305], [-1.046, 1.768, -9.18], [-6.349, 1.689, -9.16], [-2.466, 0.124, -8.219], [-5.029, 3.588, -8.267], [-2.548, 3.525, -8.186], [-1.226, 4.3, -8.249], [-3.766, 4.449, -8.188], [-6.312, 4.382, -8.184], [-0.003, 0.045, -8.135], [-3.797, 0.843, -8.092], [-1.201, 0.991, -8.08], [-5.079, 0.048, -8.065], [-6.328, 0.929, -8.055], [-7.538, 3.576, -7.965], [-2.507, 6.218, -7.002], [-7.557, 6.198, -6.958], [-5.028, 2.661, -6.969], [-2.528, 2.665, -6.92], [-5.056, 6.184, -6.941], [-3.781, 5.348, -6.956], [-3.782, 1.805, -6.938], [-1.261, 5.335, -6.975], [-6.301, 5.315, -6.914], [0.008, 2.669, -6.848], [-1.254, 1.812, -6.848], [-6.292, 1.799, -6.855], [-5.032, 3.574, -5.689], [-2.515, 7.117, -5.691], [-2.521, 3.568, -5.667], [-0.005, 7.111, -5.669], [-3.78, 0.881, -5.679], [-5.037, 7.113, -5.661], [-3.773, 4.457, -5.677], [-1.269, 4.457, -5.677], [-6.296, 4.451, -5.651], [-1.261, 0.889, -5.644], [-6.292, 0.885, -5.642], [-0.005, 3.576, -5.616], [-5.033, 2.668, -4.416], [-2.52, 2.667, -4.405], [-2.523, 6.228, -4.419], [-7.555, 6.229, -4.41], [-3.778, 1.776, -4.414], [-1.264, 5.345, -4.413], [-6.292, 5.341, -4.402], [-5.032, 6.226, -4.402], [-3.777, 5.34, -4.412], [0.001, 2.671, -4.386], [-6.294, 1.773, -4.392], [-1.258, 1.776, -4.391], [0.0, 0.0, -3.147], [-1.259, 4.451, -3.147], [0.0, 3.561, -3.147], [-1.259, 0.89, -3.147], [-5.036, 0.0, -3.147], [-6.294, 4.451, -3.147], [-5.036, 3.561, -3.147], [-6.294, 0.89, -3.147], [-2.518, 0.0, -3.147], [-3.777, 4.451, -3.147], [-2.518, 3.561, -3.147], [-3.777, 0.89, -3.147], [-6.294, 1.78, -1.888], [0.0, 6.231, -1.888], [-6.294, 5.341, -1.888], [0.0, 2.67, -1.888], [-3.777, 1.78, -1.888], [-5.036, 6.231, -1.888], [-3.777, 5.341, -1.888], [-5.036, 2.67, -1.888], [-1.259, 1.78, -1.888], [-2.518, 6.231, -1.888], [-1.259, 5.341, -1.888], [-2.518, 2.67, -1.888], [-5.036, 3.561, -0.629], [-6.294, 0.89, -0.629], [-5.036, 0.0, -0.629], [-6.294, 4.451, -0.629], [-2.518, 3.561, -0.629], [-3.777, 0.89, -0.629], [-2.518, 0.0, -0.629], [-3.777, 4.451, -0.629], [0.0, 3.561, -0.629], [-1.259, 0.89, -0.629], [0.0, 0.0, -0.629], [-1.259, 4.451, -0.629], [-3.777, 5.341, 0.629], [-5.036, 2.67, 0.629], [-3.777, 1.78, 0.629], [-5.036, 6.231, 0.629], [-1.259, 5.341, 0.629], [-2.518, 2.67, 0.629], [-1.259, 1.78, 0.629], [-2.518, 6.231, 0.629], [-6.294, 5.341, 0.629], [-7.553, 2.67, 0.629], [-6.294, 1.78, 0.629], [-7.553, 6.231, 0.629], [-2.518, 0.0, 1.888], [-3.777, 4.451, 1.888], [-2.518, 3.561, 1.888], [-3.777, 0.89, 1.888], [0.0, 0.0, 1.888], [-1.259, 4.451, 1.888], [0.0, 3.561, 1.888], [-1.259, 0.89, 1.888], [-5.036, 0.0, 1.888], [-6.294, 4.451, 1.888], [-5.036, 3.561, 1.888], [-6.294, 0.89, 1.888], [-1.259, 1.78, 3.147], [-2.518, 6.231, 3.147], [-1.259, 5.341, 3.147], [-2.518, 2.67, 3.147], [-6.294, 1.78, 3.147], [-7.553, 6.231, 3.147], [-6.294, 5.341, 3.147], [-7.553, 2.67, 3.147], [-3.777, 1.78, 3.147], [-5.036, 6.231, 3.147], [-3.777, 5.341, 3.147], [-5.036, 2.67, 3.147], [-6.295, 0.891, 4.396], [-5.032, 0.002, 4.406], [-3.771, 0.888, 4.399], [-5.034, 3.562, 4.402], [-3.773, 4.447, 4.411], [-0.001, 0.001, 4.391], [-2.515, 3.562, 4.412], [0.004, 3.559, 4.408], [-6.292, 4.455, 4.399], [-1.258, 4.448, 4.402], [-2.515, 7.12, 4.412], [-1.259, 0.893, 4.41], [-6.288, 1.784, 5.648], [-5.026, 2.671, 5.648], [-3.773, 1.776, 5.65], [-7.557, 6.23, 5.639], [-1.258, 5.337, 5.648], [-6.293, 5.343, 5.654], [-5.03, 6.225, 5.669], [-2.519, 2.669, 5.675], [-3.768, 5.345, 5.68], [-2.511, 6.228, 5.679], [-1.264, 1.782, 5.686], [-0.002, 2.665, 5.678], [-5.031, 3.571, 6.882], [-7.546, 0.002, 6.881], [-6.29, 0.893, 6.896], [-3.779, 0.89, 6.903], [-1.257, 4.457, 6.901], [-6.296, 4.448, 6.901], [-3.762, 4.445, 6.944], [-2.504, 3.561, 6.949], [-1.257, 0.886, 6.954], [-2.523, 0.008, 6.952], [-5.034, 7.116, 6.94], [-0.004, 3.561, 6.943], [-6.297, 1.776, 8.128], [-3.779, 1.79, 8.12], [-5.042, 2.663, 8.14], [-1.255, 5.353, 8.123], [-7.542, 6.222, 8.144], [-6.284, 5.339, 8.133], [-2.509, 2.659, 8.248], [-1.248, 1.79, 8.243], [0.002, 2.649, 8.245], [-2.525, 6.217, 8.244], [-3.781, 5.341, 8.239], [-5.026, 6.208, 8.252], [-7.526, 0.063, 9.231], [-5.054, 3.627, 9.228], [-3.806, 0.939, 9.338], [-1.216, 4.503, 9.339], [-6.292, 0.856, 9.381], [-6.289, 4.415, 9.384], [-2.492, 3.622, 9.515], [-5.024, 0.054, 9.505], [-7.556, 3.612, 9.504], [-2.532, 0.056, 9.511], [-1.19, 0.803, 9.533], [-3.836, 4.363, 9.534], [-1.126, 5.397, 10.348], [-3.904, 1.827, 10.35], [-6.252, 1.693, 10.417], [-6.337, 5.242, 10.425], [-1.082, 1.308, 10.841], [-3.938, 4.873, 10.843], [-2.344, 3.273, 10.911], [-2.682, 6.833, 10.911], [-4.992, 6.991, 10.929], [-0.037, 3.429, 10.931], [-2.859, 1.483, 11.888], [-2.156, 5.04, 11.889], [-5.6, 5.575, 12.12], [-6.966, 2.018, 12.123], [-7.333, 6.932, 12.509], [-5.238, 3.362, 12.508], [-3.331, 5.95, 14.222], [-1.674, 2.393, 14.224], [-4.468, 3.309, 14.336], [-7.283, 4.269, 14.374], [-0.538, 6.871, 14.341], [-5.277, 0.708, 14.376], [-5.601, 5.697, 16.098], [-1.875, 4.522, 16.145], [-3.131, 0.96, 16.145], [-6.956, 2.139, 16.098], [-5.413, 0.737, 17.906], [-3.376, 5.932, 17.91], [-1.63, 2.374, 17.908], [-7.148, 4.298, 17.905], [-4.401, 3.33, 17.946], [-0.612, 6.89, 17.922], [-5.604, 5.708, 19.703], [-1.815, 4.526, 19.714], [-3.179, 0.956, 19.705], [-6.972, 2.149, 19.702], [-5.413, 0.739, 21.464], [-3.366, 5.929, 21.496], [-1.642, 2.361, 21.496], [-7.139, 4.302, 21.505], [-4.392, 3.339, 21.459], [-0.62, 6.888, 21.532], [-5.592, 5.757, 23.284], [-1.845, 4.487, 23.291], [-3.232, 0.968, 23.284], [-6.919, 2.132, 23.238]]}, "structure_relaxed_in_r2scan": {"lattice_angstrom": [[0.0, 7.121, 0.0], [-7.553, 0.0, 0.0], [-3.415, -0.04, 37.99]], "species": ["Hf", "Hf", "Ge", "Ge", "Ge", "Ge", "O", "Hf", "Hf", "Hf", "Hf", "O", "O", "O", "O", "O", "O", "O", "O", "O", "O", "O", "C", "C", "C", "C", "C", "C", "C", "C", "C", "C", "C", "C", "C", "C", "C", "C", "C", "C", "C", "C", "C", "C", "C", "C", "C", "C", "C", "C", "C", "C", "C", "C", "C", "C", "C", "C", "C", "C", "C", "C", "C", "C", "C", "C", "C", "C", "C", "C", "C", "C", "C", "C", "C", "C", "C", "C", "C", "C", "C", "C", "C", "C", "C", "C", "C", "C", "C", "C", "C", "C", "C", "C", "C", "C", "C", "C", "C", "C", "C", "C", "C", "C", "C", "C", "C", "C", "C", "C", "C", "C", "C", "C", "C", "C", "C", "C", "C", "C", "C", "C", "C", "C", "C", "C", "C", "C", "C", "C", "C", "C", "C", "C", "C", "C", "C", "C", "C", "C", "C", "C", "C", "C", "C", "C", "C", "C", "C", "C", "C", "C", "C", "C", "C", "C", "C", "C", "C", "C", "C", "C", "C", "C", "C", "C", "C", "C", "C", "C", "C", "C", "C", "C", "C", "C", "C", "C", "C", "C", "C", "C", "C", "C", "C", "C", "C", "C", "C", "C", "C", "C", "C", "C", "C", "C", "C", "C", "C", "C", "C", "C", "O", "O", "O", "O", "O", "O", "O", "O", "O", "O", "Hf", "Hf", "Hf", "Hf", "O", "O", "Ge", "Ge", "Hf", "Ge", "Hf", "Ge", "Hf", "Hf", "Hf", "Hf", "Ge", "Ge", "Ge", "Ge", "Hf", "Hf", "Hf", "Hf", "Hf", "Hf", "Ge", "Ge", "Ge", "Ge", "Hf", "Hf", "Hf", "Hf", "Hf", "Hf"], "cartesian_positions_angstrom": [[-4.775, 6.963, -13.13], [-0.972, 3.402, -13.07], [-5.696, 2.354, -12.966], [-3.703, 4.431, -12.891], [-7.514, 6.08, -12.828], [-2.099, 0.826, -12.757], [-0.143, 3.22, -11.207], [-3.672, 2.432, -11.004], [-6.127, 4.464, -11.064], [-7.474, 1.192, -10.739], [-2.315, 5.577, -10.742], [-5.066, 3.311, -9.739], [-2.346, 7.037, -9.557], [-4.933, 6.987, -9.543], [-2.761, 2.899, -9.381], [-0.027, 6.852, -9.485], [-4.163, 1.13, -9.474], [-1.131, 4.764, -9.496], [-3.656, 5.113, -9.375], [-6.301, 5.17, -9.251], [-0.987, 1.844, -9.106], [-6.319, 1.708, -9.162], [-2.462, 0.147, -8.226], [-5.031, 3.6, -8.273], [-2.559, 3.521, -8.181], [-1.233, 4.306, -8.235], [-3.759, 4.458, -8.197], [-6.307, 4.383, -8.174], [-0.0, 0.064, -8.148], [-3.803, 0.86, -8.103], [-1.187, 1.01, -8.063], [-5.066, 0.038, -8.086], [-6.315, 0.932, -8.07], [-7.554, 3.545, -7.988], [-2.5, 6.229, -7.002], [-7.558, 6.199, -6.969], [-5.034, 2.669, -6.971], [-2.526, 2.669, -6.909], [-5.054, 6.18, -6.951], [-3.771, 5.349, -6.958], [-3.784, 1.81, -6.936], [-1.26, 5.33, -6.976], [-6.31, 5.309, -6.907], [0.009, 2.663, -6.844], [-1.255, 1.812, -6.829], [-6.288, 1.796, -6.857], [-5.03, 3.574, -5.69], [-2.514, 7.118, -5.693], [-2.521, 3.57, -5.666], [-0.0, 7.112, -5.672], [-3.78, 0.883, -5.682], [-5.039, 7.111, -5.673], [-3.771, 4.461, -5.678], [-1.262, 4.456, -5.676], [-6.295, 4.448, -5.65], [-1.26, 0.886, -5.639], [-6.289, 0.885, -5.644], [0.001, 3.574, -5.619], [-5.035, 2.668, -4.418], [-2.52, 2.67, -4.406], [-2.52, 6.231, -4.419], [-7.553, 6.227, -4.411], [-3.778, 1.778, -4.413], [-1.262, 5.344, -4.414], [-6.291, 5.34, -4.402], [-5.034, 6.228, -4.409], [-3.776, 5.342, -4.412], [0.0, 2.669, -4.387], [-6.293, 1.774, -4.395], [-1.26, 1.777, -4.39], [0.0, 0.0, -3.147], [-1.259, 4.451, -3.147], [0.0, 3.561, -3.147], [-1.259, 0.89, -3.147], [-5.036, 0.0, -3.147], [-6.294, 4.451, -3.147], [-5.036, 3.561, -3.147], [-6.294, 0.89, -3.147], [-2.518, 0.0, -3.147], [-3.777, 4.451, -3.147], [-2.518, 3.561, -3.147], [-3.777, 0.89, -3.147], [-6.294, 1.78, -1.888], [0.0, 6.231, -1.888], [-6.294, 5.341, -1.888], [0.0, 2.67, -1.888], [-3.777, 1.78, -1.888], [-5.036, 6.231, -1.888], [-3.777, 5.341, -1.888], [-5.036, 2.67, -1.888], [-1.259, 1.78, -1.888], [-2.518, 6.231, -1.888], [-1.259, 5.341, -1.888], [-2.518, 2.67, -1.888], [-5.036, 3.561, -0.629], [-6.294, 0.89, -0.629], [-5.036, 0.0, -0.629], [-6.294, 4.451, -0.629], [-2.518, 3.561, -0.629], [-3.777, 0.89, -0.629], [-2.518, 0.0, -0.629], [-3.777, 4.451, -0.629], [0.0, 3.561, -0.629], [-1.259, 0.89, -0.629], [0.0, 0.0, -0.629], [-1.259, 4.451, -0.629], [-3.777, 5.341, 0.629], [-5.036, 2.67, 0.629], [-3.777, 1.78, 0.629], [-5.036, 6.231, 0.629], [-1.259, 5.341, 0.629], [-2.518, 2.67, 0.629], [-1.259, 1.78, 0.629], [-2.518, 6.231, 0.629], [-6.294, 5.341, 0.629], [-7.553, 2.67, 0.629], [-6.294, 1.78, 0.629], [-7.553, 6.231, 0.629], [-2.518, 0.0, 1.888], [-3.777, 4.451, 1.888], [-2.518, 3.561, 1.888], [-3.777, 0.89, 1.888], [0.0, 0.0, 1.888], [-1.259, 4.451, 1.888], [0.0, 3.561, 1.888], [-1.259, 0.89, 1.888], [-5.036, 0.0, 1.888], [-6.294, 4.451, 1.888], [-5.036, 3.561, 1.888], [-6.294, 0.89, 1.888], [-1.259, 1.78, 3.147], [-2.518, 6.231, 3.147], [-1.259, 5.341, 3.147], [-2.518, 2.67, 3.147], [-6.294, 1.78, 3.147], [-7.553, 6.231, 3.147], [-6.294, 5.341, 3.147], [-7.553, 2.67, 3.147], [-3.777, 1.78, 3.147], [-5.036, 6.231, 3.147], [-3.777, 5.341, 3.147], [-5.036, 2.67, 3.147], [-6.295, 0.891, 4.4], [-5.034, 0.001, 4.41], [-3.775, 0.891, 4.402], [-5.035, 3.563, 4.4], [-3.775, 4.451, 4.412], [-0.001, 0.002, 4.399], [-2.516, 3.563, 4.411], [-0.002, 3.56, 4.411], [-6.295, 4.451, 4.398], [-1.26, 4.452, 4.404], [-2.519, 7.122, 4.413], [-1.26, 0.891, 4.411], [-6.293, 1.782, 5.649], [-5.031, 2.669, 5.647], [-3.774, 1.777, 5.652], [-7.554, 6.23, 5.646], [-1.259, 5.34, 5.653], [-6.294, 5.34, 5.65], [-5.032, 6.229, 5.679], [-2.52, 2.672, 5.681], [-3.774, 5.341, 5.682], [-2.517, 6.229, 5.682], [-1.266, 1.781, 5.681], [-0.005, 2.666, 5.679], [-5.038, 3.566, 6.886], [-7.55, 0.006, 6.886], [-6.296, 0.891, 6.898], [-3.772, 0.896, 6.905], [-1.264, 4.457, 6.905], [-6.293, 4.451, 6.899], [-3.776, 4.451, 6.955], [-2.513, 3.566, 6.956], [-1.259, 0.891, 6.953], [-2.522, 0.006, 6.955], [-5.03, 7.125, 6.945], [-0.006, 3.564, 6.944], [-6.304, 1.78, 8.125], [-3.773, 1.792, 8.125], [-5.042, 2.665, 8.146], [-1.262, 5.354, 8.125], [-7.546, 6.224, 8.145], [-6.284, 5.34, 8.126], [-2.508, 2.661, 8.251], [-1.248, 1.783, 8.245], [-0.002, 2.652, 8.246], [-2.527, 6.221, 8.25], [-3.788, 5.344, 8.246], [-5.033, 6.213, 8.247], [-7.528, 0.056, 9.245], [-5.06, 3.616, 9.247], [-3.806, 0.943, 9.345], [-1.229, 4.503, 9.344], [-6.288, 0.88, 9.381], [-6.3, 4.441, 9.383], [-2.495, 3.615, 9.522], [-5.028, 0.06, 9.51], [-7.56, 3.62, 9.512], [-2.539, 0.055, 9.521], [-1.198, 0.81, 9.546], [-3.837, 4.37, 9.547], [-1.158, 5.408, 10.341], [-3.876, 1.847, 10.343], [-6.232, 1.733, 10.393], [-6.357, 5.298, 10.392], [-1.097, 1.317, 10.83], [-3.939, 4.877, 10.83], [-2.333, 3.277, 10.916], [-2.7, 6.839, 10.915], [-5.01, 6.996, 10.898], [-0.027, 3.432, 10.899], [-2.885, 1.456, 11.926], [-2.147, 5.018, 11.926], [-5.623, 5.604, 12.133], [-6.968, 2.039, 12.134], [-7.36, 6.99, 12.491], [-5.236, 3.437, 12.492], [-3.364, 6.0, 14.189], [-1.669, 2.44, 14.188], [-4.474, 3.349, 14.314], [-7.327, 4.304, 14.276], [-0.557, 6.91, 14.322], [-5.26, 0.746, 14.273], [-5.648, 5.723, 16.051], [-1.911, 4.582, 16.112], [-3.125, 1.022, 16.109], [-6.937, 2.16, 16.053], [-5.41, 0.769, 17.874], [-3.411, 5.988, 17.896], [-1.622, 2.429, 17.895], [-7.172, 4.326, 17.873], [-4.394, 3.375, 17.932], [-0.635, 6.935, 17.898], [-5.65, 5.736, 19.691], [-1.865, 4.587, 19.702], [-3.155, 1.012, 19.699], [-6.942, 2.172, 19.689], [-5.403, 0.773, 21.46], [-3.401, 5.977, 21.489], [-1.635, 2.418, 21.492], [-7.167, 4.332, 21.486], [-4.409, 3.377, 21.484], [-0.631, 6.932, 21.531], [-5.642, 5.786, 23.273], [-1.876, 4.555, 23.281], [-3.199, 1.002, 23.282], [-6.916, 2.153, 23.255]]}}], "notes_on_the_results": {"notes": ["in cell 1 some or most of the terminating atoms have left the carbon, so the face is no longer as it's named", "the search could add or remove atoms at the chemical potentials given, as if from a reservoir, and the interface energy includes what that gained; had the two crystals been their only source, with pure elements left over, the same cells would give −4.27 J/m², or less if those elements reacted in turn"]}, "run_times": ["structure search with the learned potential PET-MAD, 3 runs (236 to 268 atoms): 1,464 to 1,622 s each on 16 vCPUs (AMD EPYC).", "r²SCAN relaxation in our DFT code (248 atoms): 837 s on 16 vCPUs (Intel Xeon).", "r²SCAN single point in our DFT code (248 atoms): 1,729 s on 16 vCPUs (Intel Xeon)."]}